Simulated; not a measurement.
{"series": "WO2F* → WO2* + F*, on the clean faces of conductors", "what_changes": "the face", "about": "These values are gathered from the members' own records, and the series may have further members that aren't given here. A pair of members is compared in the methods that have both. The methods disagree on it if two put it in opposite orders, each by more than any stated margin, and it's otherwise too close to tell if one is within that margin. Signs are counted likewise. A percentage is null where the mean size is within the margin. Agreement between methods doesn't show that they're right.", "quantities": [{"quantity": "the reaction's energy, in eV", "methods_and_checks": ["Plane-wave PAW DFT. rev-vdW-DF2 made the structures and vibrations, from starts that learned potentials proposed, and r²SCAN+rVV10, optB88-vdW and RPBE are single points on those structures. optB88-vdW is close kin to rev-vdW-DF2, so their agreement shows little, and RPBE has no dispersion, so it binds large fragments too weakly. A star marks what is adsorbed. Each fragment is alone in its cell on a clean face, where a film that grows is crowded and rough. Energies are electronic, with no zero-point energy unless they say so. Against 9 binding energies of H, O and small molecules on Ru, Rh and Ir, derived from measurements, the mean absolute error was 0.33 eV (29% of the mean size) in rev-vdW-DF2, 0.49 (43%) in r²SCAN+rVV10, 0.33 (29%) in optB88-vdW and 0.29 (25%) in RPBE. In rev-vdW-DF2, all of them were too strong. RPBE's error is mostly that of NH₃ and two alkanes, which it binds too weakly or not at all. In rev-vdW-DF2, 7 differences between them of over 0.2 eV (0.61 on average) were 25% off, and 100% had the right sign. So rev-vdW-DF2 missed our pass mark (0.2 eV and 25%, with differences under 50% off and 85% right in sign). Trends between faces are barely tested. No measured case had a halogen, a precursor or a large ligand, or was on Mo or a compound. In all 26 whole reactions that were checked against tabulated enthalpies (of metal halides, carbonyls and RuO₄), all four methods put the way from the gaseous precursor to the film too far uphill, by a mean 1.6 to 1.9 eV a molecule (47% to 57% of the mean size). Their spread doesn't show this error, and how it's shared among the steps is unknown."], "members": [{"member": "W(110)", "rev-vdW-DF2": 0.14, "r²SCAN+rVV10": 0.18, "optB88-vdW": 0.1, "RPBE": 0.16}, {"member": "tetragonal WSi₂(112)", "note": "WO2* moves distant atoms of the slab by up to 0.41 Å, so its energy may include a change of the face itself.", "rev-vdW-DF2": -0.51, "r²SCAN+rVV10": -0.55, "optB88-vdW": -0.5, "RPBE": -0.52}], "agreement": {"margin": 0.05, "all methods but RPBE": {"on_each_member's_sign": {"agree": 2, "disagree": 0}, "on_each_pair's_order": {"agree": 1, "disagree": 0}}, "all methods": {"on_each_member's_sign": {"agree": 2, "disagree": 0}, "on_each_pair's_order": {"agree": 1, "disagree": 0}}, "r²SCAN+rVV10 against rev-vdW-DF2": {"on_each_member's_sign": {"agree": 2, "disagree": 0}, "on_each_pair's_order": {"agree": 1, "disagree": 0}, "mean_difference": 0.0, "mean_absolute_difference_as_percent_of_the_mean_size": 12.3, "mean_absolute_difference_in_changes_between_members_as_percent_of_their_mean_size": 12.3}, "optB88-vdW against rev-vdW-DF2": {"on_each_member's_sign": {"agree": 2, "disagree": 0}, "on_each_pair's_order": {"agree": 1, "disagree": 0}, "mean_difference": -0.015, "mean_absolute_difference_as_percent_of_the_mean_size": 7.7, "mean_absolute_difference_in_changes_between_members_as_percent_of_their_mean_size": 7.7}, "RPBE against rev-vdW-DF2": {"on_each_member's_sign": {"agree": 2, "disagree": 0}, "on_each_pair's_order": {"agree": 1, "disagree": 0}, "mean_difference": 0.005, "mean_absolute_difference_as_percent_of_the_mean_size": 4.6, "mean_absolute_difference_in_changes_between_members_as_percent_of_their_mean_size": 4.6}}}, {"quantity": "the barrier, as the rise from the reactants to the highest of them, the top and the products, in eV", "methods_and_checks": ["Plane-wave PAW DFT. rev-vdW-DF2 made the structures and vibrations, from starts that learned potentials proposed, and r²SCAN+rVV10, optB88-vdW and RPBE are single points on those structures. optB88-vdW is close kin to rev-vdW-DF2, so their agreement shows little, and RPBE has no dispersion, so it binds large fragments too weakly. A star marks what is adsorbed. Each fragment is alone in its cell on a clean face, where a film that grows is crowded and rough. Energies are electronic, with no zero-point energy unless they say so. Against 15 barriers of small molecules on Ru, Rh, Ir and NiAl, derived from measurements (three are those of functionals that match molecular beams, one of them RPBE), the mean absolute error was 0.41 eV (46% of the mean size) in rev-vdW-DF2, 0.50 (55%) in r²SCAN+rVV10, 0.35 (39%) in optB88-vdW and 0.16 (18%) in RPBE. On average rev-vdW-DF2 put the 7 from the gas 0.56 eV (77%) too low, the 5 splittings on the surface 0.29 eV (31%) too low and the 3 recombinations 0.28 eV (22%) too high. In rev-vdW-DF2, 29 differences between them of over 0.2 eV (0.87 on average) were 58% off, and 86% had the right sign. So rev-vdW-DF2 missed our pass mark (0.2 eV and 25%, with differences under 50% off and 85% right in sign). RPBE met it. Trends between faces are barely tested. No measured case had a halogen, a precursor or a large ligand, or was on Mo or a silicide. In all 26 whole reactions that were checked against tabulated enthalpies (of metal halides, carbonyls and RuO₄), all four methods put the way from the gaseous precursor to the film too far uphill, by a mean 1.6 to 1.9 eV a molecule (47% to 57% of the mean size). Their spread doesn't show this error, and how it's shared among the steps is unknown."], "members": [{"member": "W(110)", "rev-vdW-DF2": 1.24, "r²SCAN+rVV10": 1.31, "optB88-vdW": 1.19, "RPBE": 1.36}, {"member": "tetragonal WSi₂(112)", "note": "WO2* moves distant atoms of the slab by up to 0.41 Å, so its energy may include a change of the face itself.", "rev-vdW-DF2": 0.51, "r²SCAN+rVV10": 0.62, "optB88-vdW": 0.4, "RPBE": 0.67}], "agreement": {"margin": 0.05, "all methods but RPBE": {"on_each_member's_sign": {"agree": 2, "disagree": 0}, "on_each_pair's_order": {"agree": 1, "disagree": 0}}, "all methods": {"on_each_member's_sign": {"agree": 2, "disagree": 0}, "on_each_pair's_order": {"agree": 1, "disagree": 0}}, "r²SCAN+rVV10 against rev-vdW-DF2": {"on_each_member's_sign": {"agree": 2, "disagree": 0}, "on_each_pair's_order": {"agree": 1, "disagree": 0}, "mean_difference": 0.09, "mean_absolute_difference_as_percent_of_the_mean_size": 10.3, "mean_absolute_difference_in_changes_between_members_as_percent_of_their_mean_size": 5.5}, "optB88-vdW against rev-vdW-DF2": {"on_each_member's_sign": {"agree": 2, "disagree": 0}, "on_each_pair's_order": {"agree": 1, "disagree": 0}, "mean_difference": -0.08, "mean_absolute_difference_as_percent_of_the_mean_size": 9.1, "mean_absolute_difference_in_changes_between_members_as_percent_of_their_mean_size": 8.2}, "RPBE against rev-vdW-DF2": {"on_each_member's_sign": {"agree": 2, "disagree": 0}, "on_each_pair's_order": {"agree": 1, "disagree": 0}, "mean_difference": 0.14, "mean_absolute_difference_as_percent_of_the_mean_size": 16.0, "mean_absolute_difference_in_changes_between_members_as_percent_of_their_mean_size": 5.5}}}]}